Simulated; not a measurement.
{"formula": "Sc5Co2Bi", "space_group": "I4/mcm", "property": "altermagnetism and spin splitting", "method": {"name": "r²SCAN", "program": "dft", "known_error": "Its classing of a given order agreed with a second analysis for all 137 antiferromagnets in our tests, so it is as sure as the calculated order and structure."}, "notes": ["The values leave out spin–orbit coupling.", "The remaining notes are on the crystal's structure and ground state.", "r²SCAN puts the magnetic metals Cr, Fe and Co too low in energy beside many of their compounds, so one that has been made can seem unstable, most of all where that element is among its competing phases.", "r²SCAN can give a metal moments that are too large, or that the real one lacks, and can choose the wrong order."], "caution": "The crystal's structure or ground state is in some doubt; see the notes after the results.", "structure": {"cell": {"a": 6.92, "c": 13.85}, "sites": [["Sc", "4c", 0, 0, 0], ["Sc", "16l", 0.1608, 0.6608, 0.1273], ["Co", "8h", 0.3636, 0.8636, 0], ["Bi", "4a", 0, 0, 0.25]], "relaxed_in": "r²SCAN", "starting_structure": "a calculated one from the Alexandria database"}, "values": {"is_altermagnet": false, "largest_spin_moment_within_a_sphere_μB": 0.9}, "ground_state": {"method": "r²SCAN", "program": "dft", "energy_above_hull_meV_per_atom": 57, "magnetic_order": "antiferromagnetic"}, "notes_on_the_results": {"notes": ["In the calculated order, spins are parallel out to 2.67 Å, and opposed in half of the Co–Co pairs at 3.80 Å and in all at 5.37 Å. The real crystal's pattern can be another.", "It isn't an altermagnet, since a translation takes one spin's atoms to the other's, which makes the two spins' bands the same at every k-point. None of the orders that were searched is one.", "The remaining notes are on the crystal's structure and ground state.", "In its magnetic order, a distortion strains the crystal by up to 1.2% and shifts atoms by up to 0.09 Å, which is averaged out in the structure that is given."]}}